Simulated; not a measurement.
{"material": "amorphous Si₀.₇Sr₀.₃O₁.₇ on GaN", "family": "amorphous insulators on GaN and silicon carbide", "design": {"channel": "GaN", "host": "Si", "guest": "Sr", "share": 0.3, "nitrogen": 0}, "what": "one cell of amorphous Si₀.₇Sr₀.₃O₁.₇", "formula": "Sr12O68Si28", "method": "Quenched from the melt with the learned potential PET-MAD, which also gave the vibrations, and relaxed with its cell in r²SCAN (our DFT code). The gap with vibrations is from one snapshot, so its difference from the gap at rest is noisy. A gap is at Γ. It passes over one filled level for every 20 anions, and up to as many empty ones that are spread over fewer than ten atoms. The optical permittivity is from r²SCAN in VASP.", "check_against_measurements": {"summary": "Barriers for holes were compared with 18 photoemission values from three groups, mostly of simple oxides on GaN. A change of insulator within one group's values was 0.63 eV off, against 1.03 eV for predicting no change, but among the metal oxides alone it was hardly better than predicting no change. Barriers for electrons failed the same check (1.6 eV off, no better than no change), and oxynitrides, the interface's own dipole and the other properties are unchecked.", "properties": {"barrier for holes": {"bar": "missed, with an error in a change of 0.63 eV, where 0.5 was allowed and predicting no change gives 1.03", "least_change_taken_as_resolved": "0.65 eV"}}, "failed": {"barrier for electrons": "an error in a change of 1.63 eV, against a bar of 0.50 and 1.60 for predicting no change"}}, "known_limit": "Against 12 measured cases on GaN and SiC, ten of this method's conduction edges were within about 0.8 eV, as often high as low. MgO's was about 3 eV too low, and that of an oxide of Al and Ti 1.5 eV too high. So a change in the barrier for electrons between insulators was no better than predicting none.", "caveats": ["By our own rule, a cell is partly crystallised if its cations' strongest Bragg peak is over half a perfect crystal's. Glassy ones have 0.15 to 0.4 of it, and some lie between.", "The hybrid's gaps of these glasses can miss those of real films by about 2 eV either way. Silica's is 9.9 eV against a measured 8.9 (Afanas'ev and Stesmans, 2000), and MgO's barriers on GaN are 2.3 eV for holes and 0.1 for electrons, against a measured 1.2 and 2.8 (Supardan and colleagues, 2019)."], "quench_ps": 13.8, "partly_crystallised": false, "density_g_cm3": 2.971, "optical_permittivity_zz": 2.406, "gap_ev": {"r2scan": 4.726, "hse06": 5.788, "dielectric_dependent_pbe0": 8.155, "dielectric_dependent_pbe0_with_vibrations": 7.553}, "cations": {"Si": {"anions_around": 4.036, "median_bond_angstrom": 1.634}, "Sr": {"anions_around": 5.833, "median_bond_angstrom": 2.545}}, "largest_force_left_ev_angstrom": 0.039, "structure_from_learned_potential": {"lattice_angstrom": [[11.802, 0.0, 0.0], [0.0, 11.802, 0.0], [0.0, 0.0, 11.802]], "sites_fractional": [["Sr", 0.5108, 0.3647, 0.2608], ["Si", 0.6692, 0.0617, 0.3365], ["Sr", 0.1664, 0.583, 0.6852], ["O", 0.9139, 0.0082, 0.9246], ["Si", 0.1341, 0.0996, 0.6668], ["O", 0.3525, 0.0183, 0.3555], ["Si", 0.6006, 0.2573, 0.4821], ["Sr", 0.931, 0.1954, 0.8544], ["O", 0.5814, 0.1329, 0.8275], ["O", 0.0159, 0.8923, 0.0809], ["O", 0.635, 0.1232, 0.4549], ["Si", 0.5992, 0.7647, 0.4527], ["O", 0.4451, 0.9879, 0.72], ["O", 0.3723, 0.1993, 0.7934], ["O", 0.6029, 0.6566, 0.5394], ["O", 0.6591, 0.494, 0.6912], ["Sr", 0.0912, 0.7229, 0.9526], ["O", 0.9336, 0.6075, 0.0408], ["Si", 0.1904, 0.3813, 0.1989], ["Si", 0.1265, 0.4615, 0.4329], ["Si", 0.3503, 0.5526, 0.4879], ["Si", 0.8313, 0.8544, 0.3955], ["O", 0.7732, 0.9798, 0.3645], ["O", 0.7876, 0.6802, 0.658], ["Sr", 0.3939, 0.8166, 0.8475], ["O", 0.0779, 0.5708, 0.4919], ["O", 0.0183, 0.3479, 0.9559], ["Si", 0.2546, 0.2321, 0.8553], ["Si", 0.043, 0.1614, 0.2526], ["O", 0.0601, 0.1546, 0.3891], ["O", 0.1285, 0.4659, 0.2937], ["O", 0.4522, 0.5202, 0.3923], ["O", 0.2201, 0.9851, 0.0447], ["O", 0.5691, 0.7822, 0.9656], ["O", 0.1928, 0.8351, 0.2011], ["Sr", 0.2858, 0.2157, 0.4216], ["O", 0.718, 0.7735, 0.3802], ["Si", 0.8895, 0.9333, 0.0299], ["O", 0.8702, 0.2412, 0.4616], ["Si", 0.7997, 0.138, 0.1411], ["Si", 0.6603, 0.6289, 0.6612], ["O", 0.1912, 0.7841, 0.7753], ["O", 0.9842, 0.7789, 0.7031], ["O", 0.931, 0.8231, 0.3144], ["O", 0.9153, 0.1699, 0.2098], ["Si", 0.1286, 0.4261, 0.9444], ["Si", 0.4556, 0.0878, 0.8129], ["O", 0.3187, 0.6644, 0.4086], ["O", 0.0885, 0.9782, 0.7095], ["O", 0.1027, 0.2714, 0.1996], ["O", 0.5815, 0.6818, 0.7656], ["Si", 0.6175, 0.675, 0.8997], ["O", 0.1608, 0.8255, 0.5594], ["O", 0.1782, 0.4425, 0.0763], ["O", 0.5155, 0.7385, 0.3435], ["O", 0.5628, 0.9939, 0.2754], ["O", 0.2286, 0.3643, 0.8641], ["O", 0.3964, 0.0922, 0.147], ["O", 0.6785, 0.3368, 0.3987], ["O", 0.1048, 0.0454, 0.2187], ["O", 0.7881, 0.326, 0.7683], ["Si", 0.8521, 0.8044, 0.6597], ["O", 0.8248, 0.81, 0.0325], ["O", 0.2668, 0.1897, 0.9869], ["Si", 0.0018, 0.2276, 0.491], ["Si", 0.6126, 0.542, 0.0987], ["Si", 0.3236, 0.0738, 0.031], ["O", 0.6516, 0.4126, 0.1043], ["O", 0.2882, 0.7629, 0.0113], ["O", 0.5262, 0.5713, 0.2014], ["O", 0.1507, 0.1699, 0.788], ["O", 0.6425, 0.2828, 0.6102], ["O", 0.7896, 0.2192, 0.0343], ["Si", 0.312, 0.7826, 0.141], ["Sr", 0.6503, 0.0147, 0.6529], ["Si", 0.1078, 0.8438, 0.683], ["Sr", 0.351, 0.9186, 0.5365], ["O", 0.3583, 0.5812, 0.6176], ["O", 0.3435, 0.6672, 0.204], ["O", 0.2385, 0.0981, 0.5836], ["O", 0.8674, 0.8503, 0.5281], ["O", 0.7545, 0.6518, 0.901], ["O", 0.0737, 0.3442, 0.4861], ["O", 0.5659, 0.5612, 0.9671], ["O", 0.3105, 0.339, 0.2401], ["O", 0.4118, 0.8768, 0.1741], ["Si", 0.4312, 0.6336, 0.3073], ["Si", 0.7333, 0.3814, 0.6582], ["Si", 0.8135, 0.3662, 0.4261], ["Sr", 0.6438, 0.3103, 0.9146], ["O", 0.4047, 0.0248, 0.9309], ["O", 0.1178, 0.544, 0.8791], ["O", 0.2599, 0.4444, 0.4735], ["O", 0.0222, 0.1668, 0.6125], ["O", 0.7206, 0.6321, 0.1155], ["O", 0.8121, 0.4241, 0.553], ["Si", 0.425, 0.9967, 0.2459], ["Si", 0.8193, 0.6717, 0.0213], ["O", 0.6992, 0.1538, 0.2371], ["O", 0.7823, 0.8947, 0.7276], ["Si", 0.1292, 0.9412, 0.1375], ["Sr", 0.899, 0.4117, 0.125], ["Sr", 0.1022, 0.7409, 0.3833], ["Sr", 0.6366, 0.8225, 0.1631], ["O", 0.8731, 0.424, 0.3238], ["O", 0.8034, 0.0005, 0.1188], ["O", 0.5609, 0.8765, 0.5173], ["O", 0.4734, 0.2716, 0.4463]]}, "structure_after_r2scan": {"lattice_angstrom": [[11.808, -0.087, -0.045], [-0.087, 11.993, 0.115], [-0.045, 0.115, 11.548]], "sites_fractional": [["Sr", 0.5211, 0.3719, 0.2696], ["Si", 0.6768, 0.0601, 0.3461], ["Sr", 0.1708, 0.5682, 0.6863], ["O", 0.8966, 0.0156, 0.9148], ["Si", 0.1312, 0.0877, 0.6759], ["O", 0.3558, 0.031, 0.355], ["Si", 0.6073, 0.2515, 0.4905], ["Sr", 0.9292, 0.2045, 0.8587], ["O", 0.5754, 0.1279, 0.8326], ["O", 0.0208, 0.9001, 0.0619], ["O", 0.6413, 0.1196, 0.4663], ["Si", 0.5904, 0.7647, 0.4483], ["O", 0.4386, 0.9909, 0.7172], ["O", 0.37, 0.2021, 0.7841], ["O", 0.6049, 0.6541, 0.5306], ["O", 0.6536, 0.4921, 0.6881], ["Sr", 0.0851, 0.7275, 0.9402], ["O", 0.9302, 0.6238, 0.0469], ["Si", 0.2028, 0.3591, 0.1997], ["Si", 0.125, 0.4471, 0.4345], ["Si", 0.3441, 0.5493, 0.4778], ["Si", 0.8278, 0.8482, 0.3828], ["O", 0.7787, 0.9783, 0.3793], ["O", 0.7916, 0.6669, 0.6539], ["Sr", 0.3886, 0.8206, 0.8419], ["O", 0.0794, 0.5596, 0.4832], ["O", 0.0156, 0.3558, 0.9623], ["Si", 0.2547, 0.2327, 0.8513], ["Si", 0.0493, 0.1542, 0.259], ["O", 0.0655, 0.1602, 0.3982], ["O", 0.1229, 0.4253, 0.2944], ["O", 0.4517, 0.5238, 0.3897], ["O", 0.2165, 0.0137, 0.0729], ["O", 0.5663, 0.79, 0.954], ["O", 0.1882, 0.8386, 0.2069], ["Sr", 0.2913, 0.2175, 0.4298], ["O", 0.7059, 0.7806, 0.3698], ["Si", 0.8892, 0.9425, 0.0275], ["O", 0.8735, 0.2408, 0.4687], ["Si", 0.8108, 0.1459, 0.1492], ["Si", 0.6607, 0.6245, 0.6551], ["O", 0.1982, 0.7702, 0.7595], ["O", 0.9888, 0.7667, 0.699], ["O", 0.915, 0.8196, 0.2871], ["O", 0.9271, 0.1924, 0.2119], ["Si", 0.1321, 0.4239, 0.9466], ["Si", 0.448, 0.0894, 0.8104], ["O", 0.3019, 0.6468, 0.3835], ["O", 0.0939, 0.963, 0.7162], ["O", 0.1423, 0.2331, 0.197], ["O", 0.585, 0.6839, 0.756], ["Si", 0.6182, 0.6841, 0.8933], ["O", 0.1546, 0.8313, 0.5433], ["O", 0.1928, 0.4242, 0.0763], ["O", 0.5025, 0.7393, 0.3405], ["O", 0.5682, 0.9972, 0.281], ["O", 0.2165, 0.3608, 0.8493], ["O", 0.4152, 0.1035, 0.1436], ["O", 0.6849, 0.3318, 0.4048], ["O", 0.0705, 0.0244, 0.2383], ["O", 0.7847, 0.3353, 0.7842], ["Si", 0.8586, 0.788, 0.6465], ["O", 0.818, 0.8235, 0.0369], ["O", 0.2811, 0.2048, 0.9878], ["Si", 0.0036, 0.2235, 0.5029], ["Si", 0.6113, 0.55, 0.0958], ["Si", 0.3259, 0.0865, 0.0365], ["O", 0.656, 0.4247, 0.1033], ["O", 0.2734, 0.7958, 0.0064], ["O", 0.5207, 0.5722, 0.1966], ["O", 0.1511, 0.156, 0.7992], ["O", 0.6468, 0.2802, 0.6209], ["O", 0.79, 0.2253, 0.0396], ["Si", 0.3068, 0.7991, 0.1389], ["Sr", 0.648, 0.0012, 0.6626], ["Si", 0.1105, 0.8345, 0.6734], ["Sr", 0.3453, 0.9229, 0.5327], ["O", 0.354, 0.5884, 0.6065], ["O", 0.3506, 0.6805, 0.1821], ["O", 0.2328, 0.094, 0.5884], ["O", 0.8841, 0.8175, 0.5086], ["O", 0.7554, 0.6675, 0.9013], ["O", 0.074, 0.3398, 0.511], ["O", 0.5655, 0.5722, 0.9624], ["O", 0.3264, 0.3395, 0.2471], ["O", 0.4074, 0.8912, 0.1758], ["Si", 0.424, 0.633, 0.2956], ["Si", 0.732, 0.3832, 0.6666], ["Si", 0.8191, 0.3648, 0.4334], ["Sr", 0.6363, 0.3013, 0.9231], ["O", 0.3891, 0.0282, 0.9287], ["O", 0.1282, 0.5461, 0.8903], ["O", 0.2599, 0.4363, 0.4744], ["O", 0.0167, 0.1533, 0.6241], ["O", 0.7151, 0.6435, 0.1184], ["O", 0.8166, 0.421, 0.5619], ["Si", 0.4314, 0.0078, 0.2471], ["Si", 0.8163, 0.6872, 0.0267], ["O", 0.7121, 0.1534, 0.248], ["O", 0.79, 0.8822, 0.7042], ["Si", 0.1219, 0.9439, 0.1446], ["Sr", 0.8901, 0.4225, 0.1247], ["Sr", 0.0797, 0.7346, 0.3795], ["Sr", 0.6246, 0.8284, 0.1577], ["O", 0.8767, 0.4279, 0.3301], ["O", 0.8231, 0.0123, 0.1284], ["O", 0.5536, 0.8707, 0.5189], ["O", 0.4807, 0.2668, 0.453]]}, "run_times": ["r²SCAN and HSE06 on the channel's crystal in our DFT code (4 atoms): 11 s on 16 vCPUs (Intel Xeon).", "melt, quench and vibrations of the glass with PET-MAD, 6 runs (108 atoms): 1,005 to 2,732 s each on 4 vCPUs (AMD EPYC, Intel Xeon).", "r²SCAN relaxation of the glass in our DFT code, 6 runs (108 atoms): 101 to 425 s each on 16 vCPUs (AMD EPYC, Intel Xeon).", "levels of the glass in our DFT code, once with HSE06 and twice with dielectric-dependent PBE0, 6 runs (108 atoms): 180 to 678 s each on 16 vCPUs (AMD EPYC, Intel Xeon).", "melt and quench of the insulator on the channel with PET-MAD, 10 runs (293 atoms): 996 to 2,122 s each on 16 vCPUs (AMD EPYC, Intel Xeon).", "r²SCAN relaxation of the stack in our DFT code, 10 runs (383 atoms): 360 to 861 s each on 16 vCPUs (AMD EPYC, Intel Xeon)."]}